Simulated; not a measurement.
{"series": "On chlorides, heavier halides and chlorinated surfaces, a metal atom takes as many NH₂ as its valence", "what_changes": "the surface", "about": "These values are gathered from the members' own records, and the series may have further members that aren't given here. A pair of members is compared in the methods that have both. The methods disagree on it if two put it in opposite orders, each by more than any stated margin, and it's otherwise too close to tell if one is within that margin. Signs are counted likewise. A percentage is null where the mean size is within the margin. Agreement between methods doesn't show that they're right.", "quantities": [{"quantity": "the energy to take up the last ligand from its acid, in eV"}, {"quantity": "the energy for the atom to leave with its ligands, in eV"}, {"quantity": "the energy of the whole removal from this site, in eV"}, {"quantity": "the energy of the whole removal from the bulk crystal, in eV", "methods_and_checks": ["A model of a step in thermal atomic layer etching. Materials and reagents are varied systematically, so this pair needn't be a known or workable etch. Each value is the energy of its equation's right side less the left, so a large positive one is a very unfavourable step. What isn't in square brackets is a gas. Each gas is the one written molecule, though some would condense or form dimers, as those of Al and Ga do strongly. Plane-wave PAW DFT, with no zero-point terms. Learned potentials proposed the structures, r²SCAN+rVV10 converged them, and any other method is a single point on those. RPBE has no dispersion term, so can put a state that dispersion binds, as it does a large adsorbed molecule, far too high. This sort missed our check against the temperatures at which chlorosilanes and TiCl₄ begin to etch fluoride powders, which tests only an order. Over 17 cases, the energy of an atom's whole removal from one flat face in r²SCAN+rVV10 put 28 of 38 like pairs (74%) in the measured order, where the mark was 75% and chance gives 50%. Those cases rest on seven slabs, and no other ligand or sort of surface was tested. With two or more ligands on the atom, one search alone can miss a far lower form. "], "members": [{"member": "CuCl(110)", "note": "[Cu's share of the crystal] + NH₃ → Cu(NH₂) + HCl. It doesn't depend on the face. Its own record lists a doubt.", "r²SCAN+rVV10": 4.01, "HSE06-D3(BJ)": 4.07, "rev-vdW-DF2": 3.42, "RPBE": 2.6, "ωB97M-V": 3.86}, {"member": "CuCl₂(001)", "note": "[Cu's share of the crystal] + 2 NH₃ → Cu(NH₂)₂ + 2 HCl. It doesn't depend on the face. Its own record lists a doubt.", "r²SCAN+rVV10": 3.49, "HSE06-D3(BJ)": 3.72, "rev-vdW-DF2": 2.88, "RPBE": 1.95}, {"member": "LaCl₃(10-10)", "note": "[La's share of the crystal] + 3 NH₃ → La(NH₂)₃ + 3 HCl. It doesn't depend on the face.", "r²SCAN+rVV10": 8.12, "HSE06-D3(BJ)": 8.22, "rev-vdW-DF2": 7.52, "RPBE": 5.87, "ωB97M-V": 8.31}, {"member": "MgCl₂(10-14)", "note": "[Mg's share of the crystal] + 2 NH₃ → Mg(NH₂)₂ + 2 HCl. It doesn't depend on the face.", "r²SCAN+rVV10": 5.8, "HSE06-D3(BJ)": 5.87, "rev-vdW-DF2": 5.3, "RPBE": 4.5, "ωB97M-V": 5.7}, {"member": "MnCl₂(10-14)", "note": "[Mn's share of the crystal] + 2 NH₃ → Mn(NH₂)₂ + 2 HCl. It doesn't depend on the face.", "r²SCAN+rVV10": 5.03, "HSE06-D3(BJ)": 5.2, "rev-vdW-DF2": 4.38, "RPBE": 3.45, "ωB97M-V": 5.24}, {"member": "NiCl₂(10-14)", "note": "[Ni's share of the crystal] + 2 NH₃ → Ni(NH₂)₂ + 2 HCl. In r²SCAN+rVV10 another spin of Ni(NH₂)₂ lies within 0.3 eV, which the other methods didn't calculate and may prefer. It doesn't depend on the face.", "r²SCAN+rVV10": 4.72, "HSE06-D3(BJ)": 4.69, "rev-vdW-DF2": 3.74, "RPBE": 2.75, "ωB97M-V": 4.75}], "agreement": {"margin": 0.03, "all methods but RPBE": {"on_each_member's_sign": {"agree": 6, "disagree": 0}, "on_each_pair's_order": {"agree": 15, "disagree": 0}}, "all methods": {"on_each_member's_sign": {"agree": 6, "disagree": 0}, "on_each_pair's_order": {"agree": 15, "disagree": 0}}, "HSE06-D3(BJ) against r²SCAN+rVV10": {"on_each_member's_sign": {"agree": 6, "disagree": 0}, "on_each_pair's_order": {"agree": 15, "disagree": 0}, "mean_difference": 0.1, "mean_absolute_difference_as_percent_of_the_mean_size": 2.1, "mean_absolute_difference_in_changes_between_members_as_percent_of_their_mean_size": 5.8}, "rev-vdW-DF2 against r²SCAN+rVV10": {"on_each_member's_sign": {"agree": 6, "disagree": 0}, "on_each_pair's_order": {"agree": 15, "disagree": 0}, "mean_difference": -0.655, "mean_absolute_difference_as_percent_of_the_mean_size": 12.6, "mean_absolute_difference_in_changes_between_members_as_percent_of_their_mean_size": 9.0}, "ωB97M-V against r²SCAN+rVV10": {"on_each_member's_sign": {"agree": 5, "disagree": 0}, "on_each_pair's_order": {"agree": 10, "disagree": 0}, "mean_difference": 0.036, "mean_absolute_difference_as_percent_of_the_mean_size": 2.5, "mean_absolute_difference_in_changes_between_members_as_percent_of_their_mean_size": 10.9}, "RPBE against r²SCAN+rVV10": {"on_each_member's_sign": {"agree": 6, "disagree": 0}, "on_each_pair's_order": {"agree": 15, "disagree": 0}, "mean_difference": -1.67, "mean_absolute_difference_as_percent_of_the_mean_size": 32.2, "mean_absolute_difference_in_changes_between_members_as_percent_of_their_mean_size": 22.4}}}]}